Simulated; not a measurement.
{"material": "amorphous Si₆₁B₃₀Zr₉ oxide", "nominal_atomic_percent": {"B": 10.53, "O": 64.91, "Si": 21.4, "Zr": 3.16}, "how_its_cells_were_made": "The learned potential PET-MAD-S 1.6 cooled 6 melts of about 99 atoms (starting temperature 3900 to 4500 K) at 110 to 120 K/ps, with its pressure corrected to DFT's, to 45% of their starting temperature, and then to 300 K in a few ps. VASP, in r²SCAN+rVV10 without spin, then relaxed each glass's atoms and volume at 0 K. Springs kept the hot anions from pairing. So fast a quench leaves more disorder than a real glass has, and the composition may really crystallise or unmix.", "cell": "Number 2 of 6. One cell's values scatter about the glass's.", "atoms_in_the_cell": {"B": 10, "O": 63, "Si": 21, "Zr": 3}, "structure": {"method": "A learned potential's quench, last relaxed in r²SCAN+rVV10 by our DFT code.", "cubic_cell_side_angstrom": 11.317, "positions_angstrom": {"B": [[2.36, 10.65, 0.63], [8.79, 0.35, 8.97], [6.86, 2.09, 8.89], [10.66, 8.5, 0.46], [9.73, 4.54, 9.9], [0.82, 6.84, 10.41], [6.2, 7.74, 10.39], [3.35, 4.43, 8.76], [5.18, 9.82, 4.61], [6.48, 0.6, 4.67]], "O": [[4.02, 1.56, 10.15], [8.65, 9.07, 3.77], [3.28, 5.68, 8.26], [2.42, 2.51, 5.85], [1.24, 9.93, 3.67], [1.88, 3.19, 0.46], [6.56, 2.79, 7.76], [3.87, 9.52, 4.32], [5.5, 11.07, 5.13], [6.12, 6.8, 0.06], [5.45, 7.58, 9.28], [7.68, 6.78, 4.84], [1.05, 7.52, 2.75], [8.93, 10.47, 9.58], [1.36, 1.3, 10.05], [10.1, 6.15, 2.06], [9.98, 4.44, 11.24], [7.1, 4.37, 5.75], [0.91, 7.22, 9.12], [7.56, 0.93, 8.87], [9.5, 5.79, 9.38], [0.86, 9.58, 7.92], [9.74, 3.44, 9.11], [6.4, 2.55, 10.09], [7.11, 0.28, 3.5], [1.04, 5.0, 2.11], [9.48, 8.49, 11.14], [9.89, 0.94, 8.41], [5.57, 5.4, 2.27], [3.35, 8.88, 7.39], [4.96, 3.22, 0.77], [3.01, 0.59, 3.7], [2.24, 9.48, 1.33], [0.78, 7.36, 6.49], [6.11, 8.85, 4.44], [0.2, 2.65, 7.29], [2.49, 3.45, 8.32], [2.85, 0.06, 8.24], [5.5, 6.46, 6.32], [10.9, 9.34, 1.56], [0.61, 2.52, 3.23], [7.86, 5.23, 1.19], [9.63, 3.54, 2.33], [8.94, 2.68, 6.66], [0.36, 7.67, 0.08], [9.99, 7.91, 7.94], [7.0, 8.84, 10.47], [10.24, 5.54, 6.82], [6.8, 1.76, 5.33], [2.91, 10.59, 10.71], [4.28, 4.15, 9.72], [3.35, 5.27, 0.99], [10.97, 1.85, 0.83], [3.76, 3.64, 3.07], [1.27, 5.59, 10.76], [9.88, 0.93, 3.02], [2.11, 10.72, 5.91], [11.28, 5.85, 4.41], [7.11, 7.53, 2.38], [1.38, 4.8, 6.3], [1.88, 0.54, 1.13], [8.16, 10.56, 0.81], [7.83, 6.34, 7.43]], "Si": [[2.31, 10.12, 7.37], [7.36, 2.88, 6.34], [2.81, 0.59, 9.73], [0.3, 8.08, 7.88], [6.67, 6.27, 1.48], [2.58, 10.52, 4.39], [4.43, 4.36, 1.8], [10.59, 2.22, 2.39], [4.88, 2.88, 10.52], [1.05, 9.07, 2.33], [7.01, 5.96, 6.06], [1.85, 4.79, 0.72], [0.27, 5.9, 5.98], [1.15, 1.75, 0.27], [8.35, 9.62, 10.83], [7.4, 8.06, 3.88], [9.36, 6.4, 7.89], [1.62, 3.34, 6.97], [9.4, 4.83, 1.38], [10.03, 2.45, 7.85], [0.2, 6.16, 2.85]], "Zr": [[8.66, 10.76, 2.69], [4.36, 7.21, 7.74], [2.45, 2.42, 3.9]]}}, "density": {"method": "The volume that VASP's r²SCAN+rVV10 gave after the learned potential's quench.", "known_error": "It was 4% from the measured density (root mean square) in 45 oxide glasses and dense films.", "g_per_cm3": 2.27}, "thermal_conductivity": {"method": "Calculated by the harmonic theory of Allen and Feldman, in r²SCAN+rVV10 without spin, by our plane-wave PAW DFT code. That relaxed the cell's atoms again at its volume, to 0.003 eV/Å, and found its force constants by perturbation theory, at 500 eV and Γ. They were interpolated to 4×4×4 wavevectors, with the long-ranged forces of the Born charges. A mode's diffusivity sums its couplings to the others by the heat flux, and we gave that sum's delta function a Gaussian's standard deviation of 1.6 meV, which is four spacings of the lower half of the modes. The modes have Bose–Einstein statistics, and the structure is frozen at every temperature. Anharmonicity, the long free paths of sound waves, any electrons' heat and a film's interfaces are left out.", "known_error": "It usually reads low, and it failed its check on films. For about 55 bulk oxide glasses at room temperature, it gave a median 0.8 of the measured value, and 0.65 to 1.1 for eight in ten. About a quarter of those were measured as diffusivities, which we multiplied by our own heat capacities. For 19 oxide and nitride films the median was 0.8 too, but that range was 0.5 to 1.6, and it predicted the changes between one laboratory's films no better than assuming none. In–Zn and In–Ga–Zn oxides read 0.45 to 0.75, and no oxide of Hf or Zr could be checked. Other temperatures are nearly unchecked, and the cold values can be much lower still, as Si₃N₄'s was at 100 K.", "at_300_k_w_per_m_k": 0.704, "along_x_y_and_z_at_300_k_w_per_m_k": [0.566, 0.781, 0.764], "by_temperature_w_per_m_k": {"100 K": 0.382, "150 K": 0.504, "200 K": 0.59, "250 K": 0.653, "300 K": 0.704, "400 K": 0.777, "500 K": 0.828, "600 K": 0.863}}, "dielectric_response": {"method": "Perturbation theory in r²SCAN+rVV10 by our DFT code, on a shifted 2×2×2 mesh, with the ions' part from the harmonic modes at Γ. One soft mode can dominate that part in a cell.", "known_error": "These weren't themselves checked against measurements. In 356 oxide cells both constants were a median 2% above those of a method in VASP, whose static constant erred by about 25% against measured oxides. That one was 1.6 to 1.8 times too high for five of nine films with much La or Zr, and only 0.4 to 0.6 of the four highest measured constants, those of Nb₂O₅, SrTa₂O₆, LaLuO₃ and a bismuth borate.", "electronic_dielectric_constant": 2.23, "static_dielectric_constant": 4.11, "mean_born_charges_e": {"B": 2.3, "O": -1.67, "Si": 3.32, "Zr": 4.04}}, "run_times": ["r²SCAN+rVV10 relaxation, perturbation theory with a field and Allen–Feldman sums in our DFT code (97 atoms): 563 s on 16 vCPUs (AMD EPYC)."]}